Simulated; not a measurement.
{"formula": "Sc2Nb3Si4", "space_group": "P2_1/c", "property": "plasma frequency and Fermi velocity", "method": {"name": "r²SCAN", "program": "The DFT code and BoltzTraP2 26.3.1", "known_error": "In our tests on 28 metals, its plasma frequencies missed the measured ones by 13% in the median and were mostly too high, most of all in the magnets Fe and FeSn, at 1.7 and 2.6 times the measured."}, "notes": ["BoltzTraP2 interpolated the bands from 536 irreducible k-points. The sums over the Fermi surface are at 300 K, without spin–orbit coupling. The plasma frequency is Drude's, unscreened. All electrons are taken to have one mean free path λ, which isn't calculated. Correlations that make electrons heavier are left out."], "values": {"plasma_frequency_eV": 2.43, "rms_fermi_velocity_1e5_m_per_s": 3.0, "resistivity_times_mean_free_path_1e-16_ohm_m2": 26.6, "lowest_plasma_frequency_eV": 2.22, "highest_plasma_frequency_eV": 2.66, "resistivity_times_mean_free_path_along_best_axis_1e-16_ohm_m2": 22.6, "resistivity_times_mean_free_path_along_worst_axis_1e-16_ohm_m2": 30.9}, "structure": {"cell": {"a": 6.888, "b": 6.898, "c": 6.72, "beta": 108.8}, "sites": [["Sc", "4e", 0.3114, 0.1716, 0.4353], ["Nb", "2a", 0, 0, 0], ["Nb", "4e", 0.2465, 0.6801, 0.2536], ["Si", "4e", 0.0134, 0.1258, 0.6288], ["Si", "4e", 0.4208, 0.5304, 0.6383]], "relaxed_in": "r²SCAN", "starting_structure": "a calculated one from the Alexandria database"}, "ground_state": {"method": "r²SCAN", "program": "dft", "energy_above_hull_meV_per_atom": 0, "magnetic_order": "none"}, "notes_on_the_results": {"notes": ["The plasma frequency is 2.66 eV along b, 2.39 at 7° from [10−1] and 2.22 at 5° from [101], with a root mean square of 2.43. On their own k-mesh, these sums have 0.42 states per eV and atom at the Fermi level.", "The resistivity times λ is 22.6 × 10⁻¹⁶ Ω m² along b, 27.7 at 17° from c and 30.9 at 17° from the normal to the bc plane, with a harmonic mean of 26.6."]}, "run_times": {"this_property": ["r²SCAN single point with band energies, 5 runs (18 atoms, 150 k-points): from 15 s (bands at 75 k-points) to 45 s (bands at 320 k-points) on 16 vCPUs (AMD EPYC), summing to 2.5 min.", "BoltzTraP2, band interpolation and Boltzmann transport, 3 runs (18 atoms, 8 bands): from 4 s (75 irreducible k-points) to 4 s (536 irreducible k-points) on 4 vCPUs (AMD EPYC), summing to 12 s.", "Together these used 41 vCPU-minutes."]}}